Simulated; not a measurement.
{"formula": "Sn2P2O7", "space_group": "P-1", "property": "orbital make-up of the electronic states", "method": {"name": "r²SCAN, with Löwdin's projections of the states", "program": "our DFT code", "known_error": "In our tests on 61 crystals, our DFT code and VASP agreed within 0.05 eV on a centre and 1 point on a share nine times in ten, but another choice of orbitals often changes a share by 10 to 60% of itself, and typically moves a centre by 0.1 eV, or by 0.3 for an early metal's d and 0.7 for a metal's p."}, "notes": ["Our DFT code projects the states on free atoms' orbitals, made orthogonal by Löwdin's method, and our own script averages over energy, so counts and shares are approximate.", "A shell's centre is the mean energy of the middle 80% of its filled states, over all its element's atoms, and its marks are the means around their 10% and 90% points. Its count includes its share of the bonds, so a formally empty shell has one too.", "What a shell has below the lowest energy that is counted, as in the 2s bands of N, O and F, is left out, so its count can be short.", "Energies are from the valence-band top, and states are counted down to −12 eV, or −17 for Sn 5s. A shell may have gaps between its marks, so its centre is a mean and needn't be a level. Weight in a distant band can pull a mark far out, and the centre too.", "The shares of the highest filled and the lowest empty state are means over any states that are degenerate with them. Those within 0.3 eV can differ, since a flatter band nearby can outweigh that state.", "The rest of the states lies in shells that aren't named, such as most elements' outer s, or in no orbital, as between the atoms.", "These states are calculated without spin–orbit coupling, which would split Sn 5p.", "The remaining notes are on the crystal's structure and ground state.", "The gap in r²SCAN is typically 20 to 30% too narrow, by our tests."], "values": {"filled_shells": {"Sn 5s": {"electrons_per_atom": 1.7, "centre_eV": -3.26, "lower_mark_eV": -8.6, "upper_mark_eV": -0.2}, "Sn 5p": {"electrons_per_atom": 1.0, "centre_eV": -3.48, "lower_mark_eV": -7.5, "upper_mark_eV": -0.5}, "P 3p": {"electrons_per_atom": 1.1, "centre_eV": -6.26, "lower_mark_eV": -9.7, "upper_mark_eV": -3.3}, "O 2p": {"electrons_per_atom": 5.0, "centre_eV": -3.95, "lower_mark_eV": -7.9, "upper_mark_eV": -1.6}}, "shares_within_0.3_eV_of_the_valence_band_top_percent": {"Sn 5s": 47, "O 2p": 35, "Sn 5p": 13, "P 3p": 1, "the rest": 3}, "shares_within_0.3_eV_of_the_conduction_band_bottom_percent": {"Sn 5p": 76, "O 2p": 6, "P 3p": 1, "Sn 5s": 1, "the rest": 16}, "shares_of_the_highest_filled_state_percent": {"Sn 5s": 48, "O 2p": 36, "Sn 5p": 12, "P 3p": 1, "the rest": 3}, "shares_of_the_lowest_empty_state_percent": {"Sn 5p": 76, "O 2p": 5, "P 3p": 1, "Sn 5s": 1, "the rest": 17}}, "structure": {"cell": {"a": 5.32, "b": 11.554, "c": 11.699, "alpha": 99.82, "beta": 98.19, "gamma": 97.97}, "sites": [["Sn", "2i", 0.1549, 0.341, 0.4662], ["Sn", "2i", 0.2294, 0.8631, 0.9698], ["Sn", "2i", 0.2854, 0.0053, 0.6444], ["Sn", "2i", 0.3113, 0.5584, 0.1297], ["P", "2i", 0.1824, 0.2161, 0.8473], ["P", "2i", 0.1961, 0.7642, 0.3496], ["P", "2i", 0.2974, 0.62, 0.7626], ["P", "2i", 0.303, 0.1727, 0.2395], ["O", "2i", 0.0345, 0.7678, 0.0833], ["O", "2i", 0.0937, 0.2531, 0.7226], ["O", "2i", 0.1344, 0.5979, 0.6403], ["O", "2i", 0.1349, 0.1791, 0.3353], ["O", "2i", 0.1514, 0.1249, 0.1167], ["O", "2i", 0.1534, 0.7593, 0.4752], ["O", "2i", 0.1817, 0.6939, 0.8545], ["O", "2i", 0.2295, 0.0882, 0.8171], ["O", "2i", 0.3335, 0.8847, 0.3389], ["O", "2i", 0.3196, 0.6602, 0.2996], ["O", "2i", 0.3533, 0.5035, 0.7947], ["O", "2i", 0.429, 0.3009, 0.9056], ["O", "2i", 0.4217, 0.3105, 0.2458], ["O", "2i", 0.4695, 0.8913, 0.7382]], "relaxed_in": "r²SCAN", "starting_structure": "a measured one from the Crystallography Open Database"}, "ground_state": {"method": "r²SCAN", "program": "our DFT code", "energy_above_hull_meV_per_atom": 0, "magnetic_order": "none"}, "run_times": {"this_property": ["Our DFT code, r²SCAN single point with density of states (44 atoms, 45 k-points, 275-point k-mesh for the density of states): 5.0 min on 16 vCPUs (AMD EPYC)."]}}